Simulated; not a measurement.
{"step": "Ge–H → H in one of that atom's back bonds", "site": "a dangling bond on Ge, backed by two O and one Ge", "place": "1.1 Å into the amorphous GeO₂ from interface 1, Ge(001) under GeO₂", "stack": "GeO₂ on Ge(001) (model 2)", "model": "The clean cell has 192 atoms and is 11.4 × 11.4 Å in the plane. It repeats 18 Å of Ge and 10 Å of amorphous GeO₂, with no vacuum. In the plane the Ge has r²SCAN's lattice constant (a = 5.677 Å). The film is one small, fully bonded network of about 3.7 g/cm³, which stands in for the glass. The channel's atoms with one, two and three bonds to O number 3, 6 and 1 at interface 1, and 3, 3 and 4 at interface 2. The cell is one of 48 networks that were annealed by switching bonds under a model of springs, with four H atoms on chosen sorts of site. The learned potential PET-MAD relaxed the lowest, and r²SCAN chose among eight for a low energy, a clean gap, a small field in the channel and a usual density. The cell was aged until 47 anneals and pushes with PET-MAD proposed nothing that r²SCAN put 0.01 eV lower. r²SCAN then relaxed its atoms and its period. A real interface has many local structures, and this is only one.", "method": "Plane-wave PAW DFT in our DFT code, with waves that fade out about a cutoff of 510 eV and end at 561, the one k-point (¼, ¼, ¼) and 0.01 eV of Gaussian smearing. A model of springs sketched routes for this step, with its possible partners and the sides from which they meet. PET-MAD and another learned potential followed those, and proposed 2 routes. The meta-GGA r²SCAN took a single point at each one's top, and relaxed the ends of each, with all atoms free in a fixed lattice. It ran a climbing-image nudged elastic band of five inner images on 1 of them. The screened hybrid HSE06 then relaxed that route's ends and band again. The values in the double range-separated hybrid HISS are single points on HSE06's structures. The values in the GGA RPBE are single points on r²SCAN's structures. The periodic images of each stage's fitted dipole are removed by this study's own model of layered dielectrics. Every functional's start, top and end were solved with a search for lower electronic states. This is one step at one site of one model, and another mechanism can be lower. The energies have no vibrations, tunnelling or temperature.", "known_errors": "Against 10 measured activation energies of H₂'s reaction with dangling bonds and of the H's loss, with zero-point terms, HSE06 was 0.35 eV off on average (16% of their size). That missed our marks, but beat predicting no change between like cases. The others' mean misses were: HISS 0.36 eV (17%), r²SCAN 0.39 eV (18%). At the Si and Ge of a channel, its barriers counted from H₂ in the gas were on average 0.33 eV too low (21%), and its energies to free an H atom 0.48 eV too high (18%). Some of the measured barriers count from H₂ dissolved in the oxide, which could move that first error by 0.1 eV (6%) either way. Those are all in Si, SiGe, SiC or SiO₂, and no other material's, passivant's or step's energy was checked. In 162 cases drawn at random, a wider search from another seed found a top over 0.1 eV lower in r²SCAN for 11, by up to 1.05 eV (65% of its barrier). In 124 cases, VASP's r²SCAN barrier on the same structures differed by 0.01 eV on average (0.9%).", "notes": ["In HSE06 and r²SCAN H193 ends on Ge96 alone, and not midway in a bond."], "conventions": "The reaction energy is the end's less the start's. Each is this route's own local minimum, with the reactants or the products side by side, and their lowest form can lie well under it. Atoms keep their numbers in the clean stack, but for added ones and the site's own H, which follow those, and z runs across the layers. Each near atom is given in one periodic image, so a bond may cross the cell's edge. An IAO charge is an atom's charge in our DFT code's intrinsic atomic orbitals.", "bonds_in_HSE06": {"broken": ["Ge96–Ge99", "Ge99–H193"], "formed": ["Ge96–H193"]}, "barrier_eV": {"HSE06": 1.82, "HISS": 2.14, "r²SCAN": 1.67, "RPBE": 1.36}, "reverse_barrier_eV": {"HSE06": 1.04, "HISS": 1.26, "r²SCAN": 0.93, "RPBE": 0.72}, "reaction_energy_eV": {"HSE06": 0.79, "HISS": 0.88, "r²SCAN": 0.73, "RPBE": 0.64}, "agreement_of_the_functionals": {"spread_of_the_barrier": "0.78 eV, or 43% of HSE06's barrier", "all_give_the_reaction_energy_one_sign": true}, "paths": {"HSE06": {"distance_along_it_angstrom": [0.0, 1.56, 2.92, 4.33, 5.51, 6.71, 7.91], "uncorrected_energy_eV": [0.0, 0.01, 0.21, 1.85, 0.91, 0.81, 0.79], "lengths_angstrom": {"Ge96–Ge99": [2.45, 2.45, 2.48, 3.24, 3.51, 3.6, 3.63], "Ge96–H193": [3.41, 3.41, 3.32, 2.17, 1.55, 1.53, 1.52], "Ge99–H193": [1.52, 1.52, 1.52, 1.57, 1.99, 2.1, 2.15]}}, "r²SCAN": {"distance_along_it_angstrom": [0.0, 1.59, 2.72, 4.28, 5.63, 6.79, 8.05], "uncorrected_energy_eV": [0.0, 0.04, 0.08, 1.69, 0.8, 0.76, 0.73], "lengths_angstrom": {"Ge96–Ge99": [2.45, 2.46, 2.47, 3.24, 3.51, 3.58, 3.6], "Ge96–H193": [3.42, 3.43, 3.39, 2.23, 1.55, 1.53, 1.53], "Ge99–H193": [1.53, 1.52, 1.52, 1.56, 1.98, 2.06, 2.09]}}}, "hydrogen's_vibrations_in_r²SCAN": {"moving_atoms_with_all_others_held": ["H193"], "harmonic_modes_per_cm": {"start": [638, 725, 2121], "top": ["613i", 745, 1915], "end": [450, 634, 2085]}, "zero_point_energy_to_add_eV": {"barrier": {"H": -0.051, "D": -0.036}, "reverse_barrier": {"H": -0.032, "D": -0.022}, "reaction_energy": {"H": -0.02, "D": -0.014}}}, "rates": {"about": "Estimates as (kT/h) exp(−barrier/kT), with any zero-point term above, and with no entropy or tunnelling. They are for atoms that already lie as at that end, so the supply of a reactant isn't in them. A barrier under 0.15 eV has none, nor has a path with no top between its ends, or an end that is held or that lies over a dip. The isotope ratio is from the harmonic partition functions of the modes above. An error of 0.1 eV is a factor of 18 at 125 °C, and of 6 at 400 °C.", "forward at 125 °C": {"log10_per_second": {"HSE06": -9.5, "HISS": -13.5, "r²SCAN": -7.6, "RPBE": -3.7}, "spread_in_decades": 9.8, "rate_over_that_with_D_for_every_moving_H": 1.7}, "forward at 400 °C": {"log10_per_second": {"HSE06": -0.1, "HISS": -2.5, "r²SCAN": 1.0, "RPBE": 3.3}, "spread_in_decades": 5.8, "rate_over_that_with_D_for_every_moving_H": 1.5}, "reverse at 125 °C": {"log10_per_second": {"HSE06": 0.2, "HISS": -2.6, "r²SCAN": 1.6, "RPBE": 4.2}, "spread_in_decades": 6.8, "rate_over_that_with_D_for_every_moving_H": 1.6}, "reverse at 400 °C": {"log10_per_second": {"HSE06": 5.6, "HISS": 4.0, "r²SCAN": 6.4, "RPBE": 8.0}, "spread_in_decades": 4.0, "rate_over_that_with_D_for_every_moving_H": 1.5}}, "electrons_in_HSE06": {"gap of Ge, eV": 0.67, "start": {"iao_charges": {"H193": -0.05, "Ge99": 0.96, "Ge96": 0.47}}, "top": {"iao_charges": {"H193": 0.0, "Ge99": 1.14, "Ge96": 0.41}, "localised orbitals over the valence edge of Ge": [{"eV": -0.4, "spin": "both", "filling": 1.0, "largest_shares": {"Ge96": 0.11, "Ge99": 0.06, "Ge1": 0.05, "H193": 0.05}}]}, "end": {"iao_charges": {"H193": -0.08, "Ge99": 0.84, "Ge96": 0.62}}}, "ends_in_HSE06": {"start": [{"atom": "H193", "bonds_angstrom": {"Ge99": 1.524}}, {"atom": "Ge99", "bonds_angstrom": {"H193": 1.524, "O133": 1.765, "O165": 1.767, "Ge96": 2.447}, "bond_angles_degrees": [95.8, 105.2, 106.8, 114.2, 116.5, 118.1]}, {"atom": "Ge96", "bonds_angstrom": {"O172": 1.803, "Ge1": 2.429, "Ge99": 2.447, "Ge125": 2.472}, "bond_angles_degrees": [105.7, 107.0, 107.3, 108.1, 113.9, 114.4]}], "end": [{"atom": "H193", "bonds_angstrom": {"Ge96": 1.524}}, {"atom": "Ge99", "bonds_angstrom": {"O165": 1.81, "O133": 1.821}, "bond_angles_degrees": [93.2]}, {"atom": "Ge96", "bonds_angstrom": {"H193": 1.524, "O172": 1.792, "Ge1": 2.42, "Ge125": 2.434}, "bond_angles_degrees": [106.6, 107.6, 109.2, 110.2, 111.6, 111.6]}]}, "near_atoms_in_HSE06_angstrom": {"start": {"H193": [0.14, -0.35, 0.98], "Ge99": [-0.01, -1.08, -0.35], "Ge96": [-1.32, 0.07, -2.07], "O133": [-1.03, -2.51, -0.27], "O135": [-2.73, -0.61, 0.92], "O165": [1.61, -1.62, -0.76], "O154": [2.44, 1.34, 1.21], "O172": [-2.45, 1.18, -1.22], "O181": [0.85, 2.76, -0.81], "Ge119": [1.46, 2.73, 0.82], "O185": [0.04, 2.5, 1.79], "Ge110": [-3.37, 0.86, 0.22], "O166": [2.36, -1.84, 2.13], "Ge1": [0.02, 1.37, -3.62], "Ge115": [-2.67, -1.28, 2.52], "Ge130": [-1.09, -3.62, 1.05], "Ge126": [2.01, -2.78, -2.02], "O138": [0.46, -3.46, -2.46], "Ge125": [-2.75, -1.43, -3.42], "Ge91": [4.06, -1.62, 1.88], "O189": [0.42, -1.93, 4.07], "Ge108": [1.36, -2.95, 3.01], "O144": [-1.89, -0.08, 3.48], "O140": [0.47, -3.82, 1.78]}, "top, those over 0.1 Å from the start": {"H193": [0.0, 0.0, 0.0], "Ge99": [0.78, -1.31, 0.37], "Ge96": [-1.21, 0.03, -1.8], "O133": [-0.44, -2.54, 0.13], "O135": [-2.42, -0.43, 1.13], "O165": [2.02, -1.61, -0.8], "O154": [2.01, 1.52, 1.36], "O181": [0.78, 2.82, -0.97], "Ge119": [1.23, 2.94, 0.69], "O185": [-0.3, 3.01, 1.48], "Ge110": [-3.33, 0.84, 0.31], "O166": [2.06, -2.06, 1.86], "Ge1": [-0.03, 1.27, -3.61], "Ge115": [-2.82, -1.38, 2.51], "Ge130": [-1.07, -3.75, 1.2], "Ge126": [2.1, -2.8, -2.11], "O138": [0.47, -3.35, -2.43], "Ge125": [-2.63, -1.36, -3.39], "Ge91": [3.87, -1.71, 1.69], "Ge108": [1.29, -3.12, 3.14], "O144": [-2.35, -0.61, 3.99], "O140": [0.3, -4.18, 2.18]}, "end, those over 0.1 Å from the start": {"H193": [-0.64, -0.61, -1.2], "Ge99": [0.73, -0.98, 0.42], "Ge96": [-1.5, 0.12, -2.23], "O133": [-0.32, -2.44, 0.11], "O135": [-2.65, -0.58, 0.86], "O165": [1.97, -1.49, -0.8], "O172": [-2.58, 1.22, -1.31], "O166": [2.32, -2.05, 2.01], "Ge130": [-0.93, -3.65, 1.15], "O138": [0.41, -3.35, -2.4], "Ge125": [-2.85, -1.43, -3.53], "O189": [0.52, -1.93, 4.09], "Ge108": [1.41, -3.08, 3.12], "O140": [0.41, -4.14, 2.14]}}, "run_times": ["r²SCAN relaxation in our DFT code (192 atoms): 68 s on 16 vCPUs (AMD EPYC).", "r²SCAN single point with a search for lower states in our DFT code, 4 runs (192 atoms): 164 to 246 s each on 16 vCPUs (AMD EPYC).", "sketches of the reaction's routes from a model of springs: 3 s on 2 vCPUs (AMD EPYC).", "searches for saddles and their ends with a learned potential, and not DFT (192 atoms): 7 s on one shared H100.", "r²SCAN single point in our DFT code, 2 runs (192 atoms): 48 to 57 s each on 16 vCPUs (AMD EPYC).", "r²SCAN relaxation of a reaction's end in our DFT code, 4 runs (192 atoms): 127 to 208 s each on 16 vCPUs (AMD EPYC, Intel Xeon).", "search of the reaction's routes with the learned potential PET-MAD (192 atoms): 735 s on 16 vCPUs (AMD EPYC).", "r²SCAN elastic band in our DFT code (192 atoms): 1,213 s on 32 vCPUs (AMD EPYC 9755).", "HSE06 relaxation in our DFT code (192 atoms): 273 s on 32 vCPUs (AMD EPYC).", "HSE06 single point with a search for lower states in our DFT code (192 atoms): 41 s on one H200.", "HSE06 relaxation of a reaction's end in our DFT code, 2 runs (192 atoms): 220 to 232 s each on 32 vCPUs (AMD EPYC).", "HSE06 elastic band in our DFT code (192 atoms): 5,366 s on 32 vCPUs (Intel Xeon).", "HSE06 single point with a search for lower states in our DFT code, 3 runs (192 atoms): 710 to 2,276 s each on 32 vCPUs (AMD EPYC, Intel Xeon).", "HISS single point with a search for lower states in our DFT code, 3 runs (192 atoms): 888 to 1,504 s each on 32 vCPUs (AMD EPYC, Intel Xeon).", "HISS single point with a search for lower states in our DFT code (192 atoms): 61 s on one H200.", "RPBE single point with a search for lower states in our DFT code, 4 runs (192 atoms): 218 to 393 s each on 16 vCPUs (Intel Xeon).", "r²SCAN displacements of hydrogen in our DFT code, 3 runs (192 atoms): 205 to 473 s each on 16 vCPUs (AMD EPYC, Intel Xeon)."]}